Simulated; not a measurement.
{"formula": "Zn3P2S8", "space_group": "P-4n2", "property": "point defect", "of": {"defect": "Cl on S's site", "site": ["S", "8i", 0.0312, 0.237, 0.3749]}, "method": {"name": "r²SCAN supercell at one k-point, searched from several starting structures in PBEsol, corrected for its size, and set against HSE06's band edges", "program": "VASP 6.6.1, with our DFT code for the band edges and the permittivity, and pydefect 0.10.1 for the correction"}, "notes": ["The remaining notes are on the crystal's structure and ground state.", "The gap in r²SCAN is typically 20 to 30% too narrow, by our tests."], "caution": "Some of these results are doubtful; see the notes after them.", "values": {"host_band_gap_eV": 3.46, "stable_charges": [1, -1], "further_charges_may_be_stable": true, "transition_levels": [{"charges": "+1/-1", "above_valence_band_eV": 1.73, "below_conduction_band_eV": 1.72}], "formation_energy_with_fermi_level_at_valence_band_top_eV": {"+1": -0.25, "0": 1.5, "-1": 3.21}, "formation_energy_with_fermi_level_in_mid_gap_eV": 1.47, "growth_for_these_energies": {"favours_the_defect": "most", "chemical_potentials_from_elements_at_0_K_eV": {"Cl": -1.2, "S": -0.14}, "in_equilibrium_with": ["Cl₂ gas at 1000 K and 1 bar", "solid ZnS from the Materials Project", "solid Zn₄(P₂S₆)₃ from the Materials Project"]}, "capture_of_a_carrier": {"charge_before": 0, "captures": "electron", "zero_phonon_line_eV": 1.74, "relaxation_energy_eV": 1.06, "mean_phonon_energy_meV": 30, "huang_rhys_factor": 35.2, "classical_barrier_to_nonradiative_capture_eV": 0.11, "emission_peak_if_radiative_eV": 0.68, "emission_width_at_300_K_eV": 0.58}}, "structure": {"cell": {"a": 7.833, "c": 9.096}, "sites": [["Zn", "2a", 0, 0, 0], ["Zn", "4h", 0, 0.5, 0.0154], ["P", "4f", 0.2423, 0.2577, 0.25], ["S", "8i", 0.0235, 0.7485, 0.8622], ["S", "8i", 0.0312, 0.237, 0.3749]], "relaxed_in": "r²SCAN", "starting_structure": "a measured one from the Crystallography Open Database"}, "ground_state": {"method": "r²SCAN", "program": "our DFT code", "energy_above_hull_meV_per_atom": 0, "magnetic_order": "none"}, "notes_on_the_results": {"notes": ["Charges from +1 to −1 were calculated, in a supercell of 52 atoms whose images lie 11.1 Å apart. There, at one mean-value k-point, away from Γ, VASP relaxed 13 defect structures with PBEsol, and then, with r²SCAN, the best at each charge that the defect held. A relaxation stops, often at its first step in the second functional, once it is predicted to gain under 4 meV more in the first or 8 meV in the second, and that gain is counted. One that runs out of steps may have up to 50 meV left. The size correction (after Kumagai and Oba) uses a static permittivity of 8.0 to 9.2 by axis. Of two sites it is on the one that is lowest at a charge of +1, by 0.19 eV in PBEsol. Its other charges were started only there, and on another site its levels may differ.", "Aligned by the mean electrostatic potential, HSE06's valence-band top lies 0.44 eV below r²SCAN's, and its conduction-band bottom 0.30 eV above r²SCAN's, whose gap is 2.72 eV with the supercell's settings. Unless it is said below, a deep level stays put while those edges move, so its depth changes by that edge's shift.", "The level (+1/−1) takes more than one electron at once, but there the charge 0 lies 0.02 eV higher, so near that a negative U isn't shown.", "At a charge of +1, it has 1 P at 2.11 Å and 1 Zn at 2.59 Å, where S had 1 P at 2.01 Å and 1 Zn at 2.30 Å. At a charge of −1, it has 1 Zn at 2.21 Å, where S had 1 P at 2.01 Å and 1 Zn at 2.30 Å (of which 1 P is now 2.99 Å away), and lies 1.3 Å off the site.", "At a charge of 0 the defect can capture an electron from the conduction-band bottom, which frees 1.74 eV. The atoms then move, by 5.3 amu^½ Å in mass-weighted distance, and give 1.06 eV to phonons, so the emission peaks at 0.68 eV. Of that relaxation, 0.15 eV is the correction for the cell's size, mostly for the ions' polarisation beyond it. The motion and its forces are only those within the cell. By the forces that set off that motion, the phonons' mean energy is 30 meV, and so the Huang–Rhys factor is 35. That makes the band 0.42 eV wide at half its height in the cold, and 0.58 eV at 300 K. The two states' parabolas cross 0.11 eV up, which is the classical barrier to capture without light. Any error in HSE06's gap passes into these energies. This capture is at the level (0/−1), 1.72 eV above the valence-band top and 1.74 eV below the conduction-band bottom. That isn't among the levels above, since the state at a charge of 0 misses being stable by 0.02 eV where it comes nearest. In that state, with one unpaired electron and 59% of the atoms' spin on one P and one Cl, it has 1 Zn at 2.25 Å and 1 P at 2.67 Å, where S had 1 P at 2.01 Å and 1 Zn at 2.30 Å, and lies 0.6 Å off the site. Stiff modes rule the phonons' mean energy, so the Huang–Rhys factor is a lower bound. The electron is taken from its band's edge, though by this method it first traps itself in this crystal, by 0.42 eV, which would lower the zero-phonon line by as much. In our tests in GaN, this method's emission peaks were 0.15 to 0.9 eV too low.", "Cl₂ is taken as no richer than at 1000 K and 1 bar, and all else is at 0 K. With the Fermi level less than 0.25 eV above the valence-band top, or less than 0.24 eV below the conduction-band bottom, its energy is below zero, so it would form until it had pushed the Fermi level back.", "Only the nearest neighbours are listed, so longer bonds may be left out. HSE06 often makes so wide a gap too narrow, by a few tenths of an eV or, in the widest, by over 2 eV, so levels may lie further from one edge or both than is given, and one just inside the true gap may be missed. The edges' error also passes into the formation energies of charged states, and of those with a shallow or localised carrier."], "on_the_method": {"known_error": "Twenty donors' levels were 0.15 eV from measured ones on average, but the seven deeper than 0.1 eV were 0.4 off and the worst 1.4; formation energies were 0.5 eV off for Schottky and Frenkel pairs, nearly all in halides, and a like calculation of neutral oxygen vacancies was 0.8 eV off."}}, "run_times": {"this_property": ["Our DFT code, r²SCAN single point (26 atoms, 3×3×3 k-mesh): 17 s on 4 vCPUs (AMD EPYC).", "Our DFT code, HSE06 single point with band energies (26 atoms, 3×3×3 k-mesh, bands at 1 k-point): 2.6 min on 16 vCPUs (AMD EPYC).", "Our DFT code, r²SCAN single point with band energies (26 atoms, 32 k-points, bands at 4 k-points): 17 s on 4 vCPUs (AMD EPYC).", "Our DFT code, r²SCAN DFPT Γ-point phonons, permittivity and Born charges with their ground state (26 atoms, 36 k-points, further k-points of its own for the field's response): 1.7 min on 16 vCPUs (AMD EPYC).", "pydefect, finite-size charge corrections, 14 runs: 2 to 3 s each on 4 vCPUs (Intel Xeon), summing to 32 s.", "Its runs, timed or not, include those on the perfect crystal, and any on an element, but not those behind its hull of competing phases."]}}